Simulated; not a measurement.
{"fragment": "CH3NH2", "formula": "CH5N", "face": "Mo₅Si₃(110)", "about": "Part of a network of reactions for the thermal atomic layer deposition of Mo5Si3 on itself. The slab was cut from the crystal at rev-vdW-DF2's lattice (a = 9.661, c = 4.905 Å), and is 6.8 Å thick, with its lowest 39% of atoms held and Si outermost. In rev-vdW-DF2 it had the lowest surface energy of 18 endings of 3 low-index faces that aren't polar, each in its smallest cell, at chemical potentials midway between those of the film's equilibria with its two neighbouring solids. In rev-vdW-DF2's tests of this slab with Cl, CO and an adatom, a finer k-mesh than the energies' moved an energy of adsorption by up to 0.01 eV (0.7%), a wider cell (where the site was the same) by 0.010 eV (0.5%), and more held layers by 0.11 eV (5.8%), where the percentages are of those energies' mean size.", "method": "Plane-wave PAW DFT. rev-vdW-DF2 made the structures and vibrations, from starts that learned potentials proposed, and r²SCAN+rVV10, optB88-vdW and RPBE are single points on those structures. optB88-vdW is close kin to rev-vdW-DF2, so their agreement shows little, and RPBE has no dispersion, so it binds large fragments too weakly. A star marks what is adsorbed. Each fragment is alone in its cell on a clean face, where a film that grows is crowded and rough. Energies are electronic, with no zero-point energy unless they say so. The slab is Mo30Si24, with its lowest 21 atoms held, in a cell of 1.01 nm² by 25 Å, with a dipole correction. Its k-mesh is 2×2 shifted for structures and 3×3 for energies, which are extrapolated from a Gaussian smearing of 0.2 eV. Each energy had a search for lower electronic states. rev-vdW-DF2's also tested for a magnet, and the other methods have spin only where it found one. Free molecules and solids were relaxed in rev-vdW-DF2 too, in cells and meshes of their own, and each method has one cutoff for them and the slab. Atoms count as bonded within 1.22 times the sum of their covalent radii plus 0.1 Å, and hollows of different stacking aren't told apart. Wavenumbers are with the slab held still, so by the reduced mass the stretch of a bond to one of its atoms is too low, by up to about half where that atom is much the lighter.", "search": "The learned potential PET-MAD relaxed 40 starts, which were made by docking it at random sites. It then tried 16 changes to the lowest. Another learned potential relaxed 96 more starts. DFT relaxed 5 of the proposed structures.", "known_errors": ["Against 9 binding energies of H, O and small molecules on Ru, Rh and Ir, derived from measurements, the mean absolute error was 0.33 eV (29% of the mean size) in rev-vdW-DF2, 0.49 (43%) in r²SCAN+rVV10, 0.33 (29%) in optB88-vdW and 0.29 (25%) in RPBE. In rev-vdW-DF2, all of them were too strong. RPBE's error is mostly that of NH₃ and two alkanes, which it binds too weakly or not at all. In rev-vdW-DF2, 7 differences between them of over 0.2 eV (0.61 on average) were 25% off, and 100% had the right sign. So rev-vdW-DF2 missed our pass mark (0.2 eV and 25%, with differences under 50% off and 85% right in sign). Trends between faces are barely tested. No measured case had a halogen, a precursor or a large ligand, or was on Mo or a compound.", "A random 75 early fragments were searched again, about three times as hard and from another seed. In rev-vdW-DF2 that found a state over 0.1 eV lower (3% of a mean formation energy) in 6 of them, by at most 0.8 eV. The larger ones among them had had about 50 to 65 starts on PET-MAD, where later ones have 112."], "adsorption_energy_eV": {"reaction": "CH3NH2(g) → CH3NH2*", "rev-vdW-DF2": -1.09, "r²SCAN+rVV10": -1.17, "optB88-vdW": -1.11, "RPBE": -0.41, "range": "0.76 eV, 80% of their mean size (0.08 eV without RPBE)", "signs": "agree"}, "formation_energy_eV": {"reaction": "CH4(g) + NH3(g) → CH3NH2* + H2(g)", "rev-vdW-DF2": -0.05, "r²SCAN+rVV10": -0.03, "optB88-vdW": -0.08, "RPBE": 0.75, "range": "0.83 eV, 365% of their mean size (0.05 eV without RPBE)", "signs": "differ, but only by RPBE's"}, "desorption": {"about": "Whole, by detailed balance with an ideal gas, assuming that every collision sticks with no barrier, on 15 sites a nm². It may react sooner. The adsorbate's atoms vibrate harmonically on a rigid slab, with imaginary modes and those under 50 cm⁻¹ raised to that, which understates the entropy of what is loosely bound.", "°C": [200, 300, 400], "rev-vdW-DF2_zero_point_change_on_adsorbing_eV": 0.08, "free_energy_of_adsorption_at_10_Pa_eV": {"rev-vdW-DF2": [0.18, 0.42, 0.67], "r²SCAN+rVV10": [0.09, 0.34, 0.59], "optB88-vdW": [0.16, 0.41, 0.65]}, "log10_rate_constant_per_s": {"rev-vdW-DF2": [6.0, 7.8, 9.1], "r²SCAN+rVV10": [5.2, 7.1, 8.5], "optB88-vdW": [5.8, 7.7, 9.0], "range": [0.8, 0.7, 0.6]}, "unbound_at_this_structure_or_too_weakly_bound_for_a_rate_in": ["RPBE"]}, "in_rev-vdW-DF2": {"bonded": "N to 1 Mo", "bonds_to_the_slab_Å": {"N5–Mo(s)": [2.33]}, "own_bonds_Å": {"C1–H2": 1.1, "C1–H3": 1.1, "C1–H4": 1.1, "C1–N5": 1.48, "N5–H6": 1.03, "N5–H7": 1.03}, "bader_charge_e": 0.06, "bader_charges_e": {"C1": 0.3, "H2": 0.03, "H3": 0.03, "H4": 0.01, "N5": -1.02, "H6": 0.36, "H7": 0.36}, "work_function_eV": {"clean": 4.92, "with_it": 4.12}, "d_band_centre_of_the_bonded_atoms_when_clean_eV": -0.32, "largest_move_of_a_slab_atom_Å": 0.2, "wavenumbers_cm-1": "56 88 137 210 229 335 550 962 974 1010 1181 1285 1391 1437 1442 1566 2939 3012 3028 3289 3358", "poses_and_their_eV_above_it_on_the_structures_mesh": [["N to 1 Mo", 0.0], ["N to 1 Si", 0.21]], "structure_Å": "C1 0.00 0.00 2.27; H2 0.02 -1.02 1.86; H3 1.02 0.40 2.25; H4 -0.36 -0.03 3.31; N5 -0.88 0.85 1.43; H6 -1.83 0.48 1.46; H7 -0.93 1.79 1.83; Mo(s) -0.41 1.25 -0.82"}, "run_times": ["a search for a fragment's poses with the learned potential PET-MAD (61 atoms): 121 s on 16 vCPUs (AMD EPYC).", "relaxations with a learned potential, and not DFT (61 atoms): 15 s on one shared H100.", "rev-vdW-DF2 relaxation of a slab, 6 runs (54 to 61 atoms): 20 to 226 s each on 16 vCPUs (AMD EPYC, Intel Xeon).", "rev-vdW-DF2 single point on a slab, with a search for lower electronic states, 3 runs (54 to 61 atoms): 17 to 212 s each on 16 vCPUs (AMD EPYC, Intel Xeon).", "r²SCAN+rVV10 single point on a slab, with a search for lower electronic states, 2 runs (54 to 61 atoms): 51 to 166 s each on 16 vCPUs (AMD EPYC, Intel Xeon).", "optB88-vdW single point on a slab, with a search for lower electronic states, 2 runs (54 to 61 atoms): 41 to 54 s each on 16 vCPUs (Intel Xeon).", "RPBE single point on a slab, with a search for lower electronic states, 2 runs (54 to 61 atoms): 41 to 144 s each on 16 vCPUs (Intel Xeon).", "rev-vdW-DF2 force constants of an adsorbate by finite differences in the DFT code, 2 runs (61 atoms): 152 to 223 s each on 16 vCPUs (AMD EPYC)."]}